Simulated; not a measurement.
{"formula": "MgGaAlO4", "space_group": "P4_122", "property": "second-order optical susceptibility", "method": {"name": "the symmetry of the structure as r²SCAN relaxed it, within 0.03 Å", "program": "dft", "known_error": "It is exact for that structure, but the relaxation can lose a weak distortion, and can't find one that the starting structure's symmetry forbids."}, "notes": ["It is zero at low frequency, since the point group allows only d₁₄ = −d₂₅, which Kleinman's symmetry forbids there. At higher frequencies d₁₄ needn't be zero.", "The remaining notes are on the crystal's structure and ground state.", "The gap in r²SCAN is typically 20 to 30% too narrow, by our tests."], "caution": "The crystal's structure or ground state is in some doubt; see the notes after the results.", "structure": {"cell": {"a": 5.774, "c": 8.158}, "sites": [["Mg", "4a", 0, 0.2442, 0], ["Ga", "4b", 0.5, 0.2418, 0], ["Al", "4c", 0.2535, 0.2535, 0.375], ["O", "8d", 0.0036, 0.2579, 0.7477], ["O", "8d", 0.2579, 0.4927, 0.9932]], "relaxed_in": "r²SCAN", "starting_structure": "a calculated one from the Open Quantum Materials Database"}, "values": {"powder_d_pm_per_V": 0.0, "largest_d_with_pump_and_harmonic_polarised_alike_pm_per_V": 0.0}, "ground_state": {"method": "r²SCAN", "program": "dft", "energy_above_hull_meV_per_atom": 55, "magnetic_order": "none"}, "notes_on_the_results": {"notes": ["The remaining notes are on the crystal's structure and ground state.", "The crystal lies 55 meV per atom above another structure of this formula, one from OQMD in space group P4_122 too but with its atoms arranged differently."]}}